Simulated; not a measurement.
{"formula": "V2CAs2", "space_group": "R-3m", "property": "relaxed structure and formation energy", "method": {"name": "r²SCAN+rVV10", "program": "dft", "known_error": "On layered crystals in our tests, it missed measured formation enthalpies by 0.08 eV per atom and volumes by 1.9% on average. Its competing phases and elements may have used any of our builds. Put on one zero, their energies agreed within 0.13 meV per atom in nine of ten, but about one magnetic run in fifty ended in another state."}, "notes": ["A learned potential took the relaxation's first steps, and DFT finished it. No distortion of lower symmetry was looked for, except any that an order of spins or orbitals brings, so the crystal may be unstable against one.", "The hull is built from a list of measured and predicted phases of these elements, in the same method. Most of those were relaxed by a learned potential and then loosely by DFT, which in a few left the potential's cell as it was.", "In our tests the cohesive energies of 22 transition metals missed by 0.4 eV per atom on average, and a compound carries its elements' errors in proportion.", "The states at the Fermi level are averaged over about 0.1 eV.", "Our list of phases has no other structure of this formula, so none was compared."], "values": {"formation_energy_eV_per_atom": -0.429, "energy_above_hull_meV_per_atom": 107, "cohesive_energy_eV_per_atom": 5.17, "band_gap_eV": 0.0, "states_at_fermi_level_per_eV_per_atom": 0.67, "unenhanced_sommerfeld_coefficient_mJ_per_K2_per_mol_of_atoms": 1.58, "density_g_per_cm3": 5.92, "volume_Å3_per_atom": 14.8, "magnetic_order": "none", "dimensions_of_bonding": 2, "is_polar": false, "nearest_neighbours_Å": {"V–C": 2.03, "V–As": 2.59}, "neighbours": {"V": "3 C at 2.03 Å, 3 As at 2.59 Å and 9 V (3 at 2.78 and 6 at 2.97 Å) [VC₃As₃ octahedron, angles 70 to 97°]", "C": "6 V at 2.03 Å", "As": "3 V at 2.59 Å and 6 As at 2.97 Å"}, "lowest_mixture_of_other_formulas": [{"formula": "VAs", "space_group": "P6_3/mmc", "share_of_atoms": 0.8, "formation_energy_eV_per_atom": -0.67, "structure_is_from": "the Materials Project"}, {"formula": "C", "share_of_atoms": 0.2}], "energy_above_that_mixture_meV_per_atom": 107}, "structure": {"cell": {"a": 2.975, "c": 28.969}, "sites": [["V", "6c", 0, 0, 0.371], ["C", "3a", 0, 0, 0], ["As", "6c", 0, 0, 0.2289]], "relaxed_in": "r²SCAN+rVV10", "before_relaxation": {"source": "a calculated one, made by putting other elements into a structure from the Materials Project or the Crystallography Open Database and relaxing it with the learned potential PET-OMat", "space_group": "R-3m", "cell": {"a": 2.991, "c": 33.247}, "sites": [["V", "6c", 0, 0, 0.3662], ["C", "3a", 0, 0, 0], ["As", "6c", 0, 0, 0.2417]]}}, "notes_on_the_results": {"notes": ["Through its 3 C and 3 As, V shares edges with 9 V, and corners with 3 V (V–C–V 180°).", "The strongest bonds, judged by their lengths, form layers, and the shortest contact between those is As–As at 3.99 Å.", "The formation energy is relative to bcc V, graphite and grey As.", "No lower state came from starting with parallel or opposed spins."]}, "run_times": {"relaxation_and_ground_state": ["r²SCAN+rVV10 single point, 8 runs: from 6 s (5 atoms, 432 k-points, light settings) to 13 s (10 atoms, 289 k-points, spin-polarised, light settings) on 4 vCPUs (AMD EPYC), summing to 73 s.", "r²SCAN+rVV10 single point, 2 runs (10 atoms, 216 k-points, spin-polarised, light settings): 7 to 9 s each on 16 vCPUs (AMD EPYC).", "r²SCAN+rVV10 relaxation, 3 runs (5 atoms): from 10 s (578 k-points, spin-polarised, 8 steps) to 15 s (578 k-points, spin-polarised, 9 steps) on 16 vCPUs (AMD EPYC), summing to 36 s.", "r²SCAN+rVV10 relaxation (5 atoms, 675 k-points, 5 steps): 16 s on 4 vCPUs (AMD EPYC).", "r²SCAN+rVV10 single point with band energies (5 atoms, 675 k-points, bands at 315 k-points): 15 s on 4 vCPUs (AMD EPYC).", "Together these used 21 vCPU-minutes."]}}